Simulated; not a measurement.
{"formula": "Cs2KUCl6", "space_group": "Fm-3m", "property": "relaxed structure and formation energy", "method": {"name": "r²SCAN+U (U = 1 eV on uranium)", "program": "dft", "known_error": "On oxides and halides of Ce and uranium in our tests, it missed measured formation enthalpies by 0.04 eV per atom on average."}, "notes": ["A learned potential took the relaxation's first steps, and DFT finished it. No distortion of lower symmetry was looked for, except any that an order of spins or orbitals brings, so the crystal may be unstable against one.", "The values with spin–orbit coupling rest on a further run, with no atom moved and the spins started along c. All the others leave it out.", "The hull is built from a list of measured and predicted phases of these elements, in the same method. Most of those were relaxed by a learned potential and then loosely by DFT, which in a few left the potential's cell as it was.", "The energies of the metals with a U, and of O₂, F₂ and Cl₂, each have a shift that is fitted to measured formation enthalpies.", "The formation energy is relative to bcc Cs, bcc K, uranium's fitted energy and Cl₂'s fitted energy.", "Our list of phases has no other structure of this formula, so none was compared.", "The moments on uranium are the spins alone, without the orbital moment, which opposes the spin and is usually as large or larger. The real moments on uranium, and their order, may be quite different, or they may vanish.", "Uranium has no stable isotope, so this crystal is radioactive.", "The formation energy isn't corrected for spin–orbit coupling.", "In our tests on UO₂, CeO₂ and CeF₃, the gap in r²SCAN+U was about 1 to 3 eV too narrow (against the measured gaps in Chen and Kaltsoyannis, J. Phys. Chem. C 126, 11426, 2022; Lukens et al., Chemical Science, 2023; and Itoh et al., Journal of Luminescence, 2009).", "With spin–orbit coupling a gap in r²SCAN+U is usually too narrow, so it needn't be nearer the real one than the gap without.", "r²SCAN+U can choose the wrong magnetic order, or give one to a crystal that really has none."], "caution": "Some of these results are doubtful; see the notes after them.", "structure": {"cell": {"a": 11.435}, "sites": [["Cs", "8c", 0.25, 0.25, 0.25], ["K", "4a", 0, 0, 0], ["U", "4b", 0.5, 0.5, 0.5], ["Cl", "24e", 0.2598, 0, 0]], "relaxed_in": "r²SCAN+U (U = 1 eV on uranium)", "before_relaxation": {"source": "a calculated one from the Alexandria database", "space_group": "Fm-3m", "cell": {"a": 11.545}, "sites": [["Cs", "8c", 0.25, 0.25, 0.25], ["K", "4a", 0, 0, 0], ["U", "4b", 0.5, 0.5, 0.5], ["Cl", "24e", 0.2624, 0, 0]]}}, "values": {"formation_energy_eV_per_atom": -2.287, "energy_above_hull_meV_per_atom": 21, "band_gap_eV": 2.24, "gap_is_direct": false, "least_direct_gap_eV": 2.25, "density_g_per_cm3": 3.36, "volume_Å3_per_atom": 37.38, "magnetic_order": "ferromagnetic", "kind_of_order_is_decided_in_this_method": false, "net_moment_μB_per_formula_unit": 3.0, "band_gap_with_spin_orbit_eV": 1.99, "dimensions_of_bonding": 3, "is_polar": false, "nearest_neighbours_Å": {"U–Cl": 2.75, "K–Cl": 2.97, "Cs–Cl": 4.04}, "neighbours": {"Cs": "12 Cl at 4.04 Å [CsCl₁₂ cuboctahedron]", "K": "6 Cl at 2.97 Å [KCl₆ octahedron]", "U": "6 Cl at 2.75 Å [UCl₆ octahedron]", "Cl": "1 U at 2.75 Å, 1 K at 2.97 Å and 4 Cs at 4.04 Å"}, "lowest_mixture_of_other_formulas": [{"formula": "Cs3UCl6", "space_group": "C2/c", "share_of_atoms": 0.667, "formation_energy_eV_per_atom": -2.317, "structure_is_by_analogy": true}, {"formula": "K2UCl5", "space_group": "Pnma", "share_of_atoms": 0.267, "formation_energy_eV_per_atom": -2.305, "structure_is_from": "the Materials Project"}, {"formula": "KCl", "space_group": "Fm-3m", "share_of_atoms": 0.067, "formation_energy_eV_per_atom": -2.226, "structure_is_from": "the Materials Project"}], "energy_above_that_mixture_meV_per_atom": 21}, "notes_on_the_results": {"notes": ["The magnetic order is undecided, since the lowest states are too close to rank with confidence. The spins lie 8.1 Å or more apart and hardly couple, so they would be paramagnetic at all but the lowest temperatures.", "Occupations of the f shells' natural orbitals, out of 1 for each spin, with U = 1 eV on uranium: U, majority 1.00 × 3, 0.05 × 3, 0.00 and minority 0.04 × 3, 0.01 × 3, 0.00. These 5f orbitals are found without spin–orbit coupling, which would mix them, so the real states are combinations of them.", "The electrons with a U may settle in several states, and this is the lowest that a search found in this cell.", "The band gap is indirect, from L to Γ. Both edges of the gap belong to the majority spin. The least direct gap within one spin lies at Γ."]}, "run_times": {"relaxation_and_ground_state": ["The learned potential PET-OMat, first guess at the structure, which DFT may not use (10 atoms): 8 s on 4 vCPUs (Intel Xeon).", "r²SCAN+U single point, 9 runs: from 6 s (10 atoms, 3×3×3 k-mesh, light settings) to 33 s (20 atoms, 16 k-points, spin-polarised, light settings) on 4 vCPUs, summing to 2.2 min.", "r²SCAN+U search for the lowest filling of the orbitals, 2 runs (10 atoms, 2×2×2 k-mesh, spin-polarised, light settings): 8 to 9 s each on 4 vCPUs.", "r²SCAN+U relaxation (10 atoms, 3×3×3 k-mesh, spin-polarised, 6 steps): 54 s on 4 vCPUs (Intel Xeon).", "r²SCAN+U relaxation, 3 runs (spin-polarised, 2 steps): from 13 s (10 atoms, 5×5×5 k-mesh) to 29 s (20 atoms, 64 k-points) on 16 vCPUs, summing to 62 s.", "r²SCAN+U single point with band energies (10 atoms, 128 k-points, bands at 22 k-points, spin-polarised): 15 s on 16 vCPUs (Intel Xeon).", "r²SCAN+U single point with band energies, 2 runs (10 atoms, spin-polarised): 14 s (16 k-points, bands at 9 k-points) and 37 s (128 k-points, bands at 12 k-points) on 4 vCPUs.", "r²SCAN+U+SOC single point with band energies, 2 runs (10 atoms, 16 k-points): 47 s (bands at 9 k-points) and 2.2 min (with a search for the band edges over many further k-points) on 16 vCPUs (Intel Xeon).", "Together these used 86 vCPU-minutes."]}}